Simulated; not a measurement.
{"formula": "YNbAsO", "space_group": "P4/nmm", "property": "Bader charges", "method": {"name": "r²SCAN, with Bader's analysis of the density", "program": "our DFT code", "known_error": "In our tests on over 100 crystals, our DFT code's and VASP's mean charges of an element differed by 0.01 e in the median, and by about 0.3 e at most, in perchlorates, where our DFT code's match a calculation with all the electrons."}, "notes": ["A Bader charge is not an oxidation state: in a salt it's usually smaller, and in an alloy it also counts how the atoms share the space.", "Our own script averages the atoms' charges, and gives any maximum of the density on a bond between two like atoms of a non-metal or metalloid to those atoms.", "Electrons between the atoms, as in an electride, count as an atom's unless the density has a maximum there."], "caution": "The crystal's structure or ground state is in some doubt; see the notes after the results.", "values": {"mean_charges_e": {"Y": 2.13, "Nb": 0.72, "As": -1.43, "O": -1.42}, "mean_basin_volumes_Å3": {"Y": 13.6, "Nb": 17.1, "As": 27.1, "O": 12.9}}, "structure": {"origin_choice": 2, "cell": {"a": 3.951, "c": 9.05}, "sites": [["Y", "2c", 0.25, 0.25, 0.3806], ["Nb", "2a", 0.75, 0.25, 0], ["As", "2c", 0.25, 0.25, 0.8025], ["O", "2b", 0.75, 0.25, 0.5]], "relaxed_in": "r²SCAN", "starting_structure": "a calculated one from the Open Quantum Materials Database"}, "ground_state": {"method": "r²SCAN", "program": "our DFT code", "energy_above_hull_meV_per_atom": 93, "magnetic_order": "antiferromagnetic", "kind_of_order_is_decided_in_this_method": false}, "notes_on_the_results": {"notes": ["The remaining notes are on the crystal's structure and ground state.", "The magnetic order is undecided, since the lowest states are too close to rank with confidence. Only some starts reach its moments, and DFT often gives such a metal moments that the real one lacks, so this one's may not be real."]}, "run_times": {"this_property": ["Our DFT code, r²SCAN single point with Bader charges (16 atoms, 324 k-points, spin-polarised): 31 s on 16 vCPUs (AMD EPYC)."]}}